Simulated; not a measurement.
{"formula": "Ta4Ir5", "space_group": "I4/mmm", "property": "optical response and colour of a metal", "method": {"name": "r²SCAN", "program": "dft", "known_error": "In our tests on 21 metals, its reflectance near 633 nm missed the measured one by 4 percentage points in the median, but by 19 to 28 in copper, TiN and AuAl₂, and in an earlier test by 38 in VN."}, "notes": ["The spectrum is that of independent particles, without local fields or spin–orbit coupling. The free electrons' damping isn't calculated, but taken as 0.1 eV. The transitions between bands are smeared by 0.1 eV, and their lifetimes, which would smooth peaks and dips, are left out.", "A reflectance is a flat surface's at normal incidence, and the colour is that of its mirror reflection in daylight. They and ε are means over polarisations. The film is free-standing and has that mean ε, and the sunlight is AM1.5G. The sphere is far smaller than the wavelength, and a value for a range is a mean over photon energy.", "The lowest plasmon is taken as the first energy at which ε₁ rises through zero with an ε₂ under 2, or under 5 if that zero is sharp. The strongest peak of energy loss can lie far higher. Over 8 eV ε₁ often grazes zero, so the plasmon can be many eV wide, and another zero could have counted. Its energy hasn't been tested against measurement."], "structure": {"cell": {"a": 8.499, "c": 3.929}, "sites": [["Ta", "8i", 0.3146, 0, 0], ["Ir", "2a", 0, 0, 0], ["Ir", "8h", 0.3351, 0.3351, 0]], "relaxed_in": "r²SCAN", "starting_structure": "a calculated one from the Alexandria database"}, "values": {"unscreened_plasma_energy_of_free_electrons_eV": 3.35, "least_unscreened_plasma_energy_over_polarisations_eV": 2.8, "polarisation_of_plasmon_and_onset": "along c", "lowest_plasmon_eV": 9.9, "interband_onset_eV": null, "reflectance_percent": {"450 nm": 54, "550 nm": 55, "633 nm": 54, "650 nm": 53}, "permittivity_at_633_nm": {"ε1": 20, "ε2": 27}, "interband_ε2": {"0.5 eV": 33, "0.75 eV": 32, "1 eV": 25, "1.25 eV": 24, "1.5 eV": 25, "2 eV": 28, "3 eV": 26, "5 eV": 17}, "colour_CIELAB": {"L*": 79, "a*": -1, "b*": 0, "C*": 1}, "sunlight_absorbed_by_an_opaque_piece_percent": 45, "daylight_through_a_10_nm_film_percent": 14, "width_of_hyperbolic_range_eV": 0.0, "absorption_of_a_small_sphere_in_water_um2_per_um3": {"400 to 700 nm": 7.2, "700 to 1350 nm": 3.4}, "mean_interband_ε2_from_800_to_2500_nm": 27}, "ground_state": {"method": "r²SCAN", "program": "dft", "energy_above_hull_meV_per_atom": 34, "magnetic_order": "none"}, "notes_on_the_results": {"notes": ["The free electrons' plasma energy is 3.35 eV (2.8 across c and 4.2 along c). The plasmon is given for light polarised along c, where the crystal conducts best. That polarisation's ε₁ first rises through zero at 0.97 eV, but with an ε₂ of 22 that is too damped to count as a plasmon. The lowest zero that is sharp, or has little loss, is the plasmon at 9.90 eV.", "Up to 8 eV, the mean ε₂ of the transitions between bands has a local peak of 30 at 2.2 eV. For light polarised along c, the ε₂ of the transitions between bands is already over 1 at 0.3 eV, the lowest energy that is looked at, so no onset is given. A clear window, in which it stays under 1 just above the plasmon, is looked for only where the plasmon lies under 5 eV.", "The absorption of a small sphere of it in water has no strong, clear peak between 0.5 and 5 eV, but rises to 32 μm² per μm³ by 5 eV. The sphere's plasmon needs ε₁ near −3.5 and a small ε₂.", "From 3.31 eV to 3.84 eV, ε₁ is negative for one polarisation and positive for another, and that is the widest of several such stretches. But to count as hyperbolic it has to be larger in size than ε₂ in both, and no such range is 0.05 eV wide. Within that stretch it comes nearest at 3.52 eV, where ε is 6.2 + 26i across c and −3.2 + 25i along c."]}, "run_times": {"this_property": ["r²SCAN single point with independent-particle optics (9 atoms, 375 k-points, 89 empty bands): 23 min on 4 vCPUs (AMD EPYC)."]}}